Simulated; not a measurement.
{"title": "Ge in place of Si, by its depth in Si(001)-2×1", "sort": "surface segregation", "process": "epitaxy on Si from the vapour, or its doping, pretreatment or contamination", "equation": "Ge (deep) + Si (shallow) → Ge (shallow) + Si (deep)", "surface": "Si(001)-2×1: rows of dimers, eight to a cell. It is clean.", "series": [{"series": "surface segregation, as the dopant changes (crystal: Si; face: (001)-2×1; cover: none)", "what_changes": "the dopant", "here": "Ge"}, {"series": "surface segregation, as the crystal changes (dopant: Ge; face: (001)-2×1; cover: none)", "what_changes": "the crystal", "here": "Si"}, {"series": "surface segregation, as the face changes (dopant: Ge; crystal: Si; cover: none)", "what_changes": "the face", "here": "(001)-2×1"}, {"series": "surface segregation, as the cover changes (dopant: Ge; crystal: Si; face: (001)-2×1)", "what_changes": "the cover", "here": "none"}, {"series": "surface segregation, as the strain changes (dopant: Ge; crystal: Si; face: (001)-2×1; cover: none)", "what_changes": "the strain", "here": "none"}, {"series": "surface segregation, as the top layers change (dopant: Ge; crystal: Si; face: (001)-2×1; cover: none)", "what_changes": "the top layers", "here": "the crystal's own"}], "method": {"slab": "The slab has 14 atomic layers, and was built at the bulk's r²SCAN+rVV10 lattice constants. Its lowest two layers are held, as is the underside's ending of H. The top's reconstruction and cover were chosen, and weren't tested against others. The dopant was relaxed from the lattice's sites. No other form, such as an interstitial, was searched for. For this record DFT relaxed all but the 64 held atoms of the slab's 256 (GeSi₂₂₃H₃₂), in a periodic cell of 15.37 by 15.37 Å at 90° (2.36 nm²) that is 32.5 Å high.", "dft": "Plane-wave PAW DFT in our DFT code, with a cutoff of 510 eV (around which the plane waves fade out), the single k-point (0.25, 0.25), Gaussian smearing of 0.02 eV and a dipole correction. Structures were converged on r²SCAN+rVV10's own forces, to 0.03 eV/Å unless a doubt says otherwise, by our optimiser, in which a learned potential only chooses the next point. Each energy is then a single point with a search for lower electronic states, magnetic ones included. The values in HSE06-D3(BJ), rev-vdW-DF2 and RPBE are such single points on r²SCAN+rVV10's structures, and not those methods' own minima or saddles. RPBE has no dispersion term, so can put a state that dispersion binds, as it does a large adsorbed molecule, far too high.", "search": "Each slab was relaxed by DFT from the built lattice, with no search for rebuilt forms, so a lower form may exist."}, "known_errors": ["This sort of step missed our check against measurements. Against 6 measured segregation enthalpies on Si(001) and Ge(001), r²SCAN+rVV10 was off by 0.29 eV on average (53% of their mean size), and too low in 4. On the same structures the error was 0.30 eV (53%) in HSE06-D3(BJ), 0.26 eV (47%) in rev-vdW-DF2, 0.28 eV (51%) in RPBE. Of 9 differences over 0.3 eV between those cases, r²SCAN+rVV10 had the right sign in 8, and was off by 0.39 eV (72%) on average. The references are all one laboratory's, from growth that may not have reached equilibrium, and no compound was checked.", "On our structures, mostly of non-metals, VASP's single points repeated 133 of r²SCAN+rVV10's barriers to 0.008 eV on average (1% of their mean size), and 159 reaction energies to 0.012 eV (1%). A finer k-mesh moved such values by under 0.01 eV on average (under 1%), and by 0.17 eV at most.", "Segregation energies can depend more on the k-mesh than that average, where the dopant gives a carrier. A dopant can also give its carrier to the surface's own states, and its energy then needn't have levelled off by the deep reference's layer.", "Energies are electronic ones, extrapolated to no smearing, with no zero-point, thermal or entropy terms and no spin–orbit coupling. They hold for this slab and coverage, and the slab's size wasn't varied for this case."], "values": [{"quantity": "segregation energy to the top atomic layer", "definition": "The neutral slab's energy with the Ge atom there, less that with it in the ninth atomic layer, so it's negative where the shallower site is favoured. There is one Ge atom to 236 Å² of the face, so neither state is the dilute bulk's.", "eV": {"r²SCAN+rVV10": -0.34, "HSE06-D3(BJ)": -0.33, "rev-vdW-DF2": -0.41, "RPBE": -0.43}, "agreement": "The slab's 3 methods with dispersion agree on the sign, and span 0.08 eV, or 24% of r²SCAN+rVV10's value. RPBE, without dispersion, has the same sign as r²SCAN+rVV10."}, {"quantity": "segregation energy to the second atomic layer", "definition": "As for the value before, at this site.", "eV": {"r²SCAN+rVV10": -0.01, "HSE06-D3(BJ)": -0.02, "rev-vdW-DF2": -0.05, "RPBE": -0.04}, "agreement": "The slab's 3 methods with dispersion agree on the sign, and span 0.04 eV."}, {"quantity": "segregation energy to the third atomic layer (between the dimer rows)", "definition": "As for the value before, at this site.", "eV": {"r²SCAN+rVV10": -0.04, "HSE06-D3(BJ)": -0.04, "rev-vdW-DF2": -0.05, "RPBE": -0.06}, "agreement": "The slab's 3 methods with dispersion agree on the sign, and span 0.01 eV. RPBE, without dispersion, has the same sign as r²SCAN+rVV10."}, {"quantity": "segregation energy to the third atomic layer (under a dimer row)", "definition": "As for the value before, at this site.", "eV": {"r²SCAN+rVV10": 0.03, "HSE06-D3(BJ)": 0.05, "rev-vdW-DF2": 0.02, "RPBE": 0.03}, "agreement": "The slab's 3 methods with dispersion agree on the sign, and span 0.03 eV."}, {"quantity": "segregation energy to the fourth atomic layer (between the dimer rows)", "definition": "As for the value before, at this site.", "eV": {"r²SCAN+rVV10": -0.04, "HSE06-D3(BJ)": -0.04, "rev-vdW-DF2": -0.04, "RPBE": -0.04}, "agreement": "The slab's 3 methods with dispersion agree on the sign, and span 0.00 eV. RPBE, without dispersion, has the same sign as r²SCAN+rVV10."}, {"quantity": "segregation energy to the fourth atomic layer (under a dimer row)", "definition": "As for the value before, at this site.", "eV": {"r²SCAN+rVV10": 0.02, "HSE06-D3(BJ)": 0.03, "rev-vdW-DF2": 0.02, "RPBE": 0.03}, "agreement": "The slab's 3 methods with dispersion agree on the sign, and span 0.01 eV."}, {"quantity": "segregation energy to the sixth atomic layer", "definition": "As for the value before, at this site.", "eV": {"r²SCAN+rVV10": 0.0, "HSE06-D3(BJ)": 0.0, "rev-vdW-DF2": 0.0, "RPBE": 0.0}, "agreement": "The slab's 3 methods with dispersion span 0.00 eV."}], "notes": ["HSE06-D3(BJ)'s values are less sure, since the program warned of the state “Ge in the top atomic layer”, the state “Ge in the second atomic layer”, the state “Ge in the third atomic layer (between the dimer rows)”, the state “Ge in the third atomic layer (under a dimer row)”, the state “Ge in the fourth atomic layer (between the dimer rows)”, the state “Ge in the fourth atomic layer (under a dimer row)”, the state “Ge in the sixth atomic layer” and the state “Ge in the ninth atomic layer” (dispersion reference change)."], "states": {"about": "All of these are r²SCAN+rVV10's, unless a key names another method. An atom's number is its place in the cell, and a bonded neighbour is any atom within about 1.3 times the sum of the covalent radii, which at a saddle can be a mere contact. Bader's charges are left out where their basins were doubtful, and on a slab with covalent bonds between like atoms, where their signs can mislead. Löwdin's are on another scale, and are too positive by the electrons that their orbitals miss, as their mean shows. A slab's gap and edges are those of the whole thin slab at its k-points, surface states and underside included, so they aren't the material's own. Those points omit Γ, so they can overstate even the slab's gap, and serve only to compare states. The dipole is the whole cell's, and is positive where its positive end is on top.", "each": [{"state": "Ge in the top atomic layer", "formula": "GeSi₂₂₃H₃₂", "forms_relaxed_by_dft": 2, "bonded_neighbours_Å": {"Ge11": "Si12 2.44, Si27 2.47, Si23 2.47"}, "loewdin_charges_e": {"Ge11": -0.16, "mean of all atoms": 0.04}, "gap_eV": {"r²SCAN+rVV10": 0.54, "HSE06-D3(BJ)": 0.92}, "band_edges_from_the_vacuum_eV": {"r²SCAN+rVV10": {"highest_filled": -5.28, "lowest_empty": -4.74}, "HSE06-D3(BJ)": {"highest_filled": -5.45, "lowest_empty": -4.52}}, "dipole_e_Å": -0.29, "positions_Å": "Ge11 8.27 7.69 24.92; Si12 10.56 7.69 24.08; Si23 7.79 5.87 23.32; Si27 7.79 9.50 23.32"}, {"state": "Ge in the second atomic layer", "formula": "GeSi₂₂₃H₃₂", "forms_relaxed_by_dft": 4, "bonded_neighbours_Å": {"Ge23": "Si11 2.37, Si38 2.42, Si7 2.44, Si39 2.44"}, "loewdin_charges_e": {"Ge23": -0.06, "mean of all atoms": 0.04}, "gap_eV": {"r²SCAN+rVV10": 0.55, "HSE06-D3(BJ)": 0.93}, "band_edges_from_the_vacuum_eV": {"r²SCAN+rVV10": {"highest_filled": -5.3, "lowest_empty": -4.75}, "HSE06-D3(BJ)": {"highest_filled": -5.47, "lowest_empty": -4.54}}, "dipole_e_Å": -0.32, "positions_Å": "Si7 8.33 3.81 24.82; Si11 8.70 7.72 24.08; Ge23 7.77 5.66 23.35; Si38 5.73 5.77 22.06; Si39 9.62 5.76 21.77"}, {"state": "Ge in the third atomic layer (between the dimer rows)", "formula": "GeSi₂₂₃H₃₂", "forms_relaxed_by_dft": 2, "bonded_neighbours_Å": {"Ge38": "Si54 2.42, Si58 2.42, Si22 2.42, Si23 2.42"}, "loewdin_charges_e": {"Ge38": -0.06, "mean of all atoms": 0.04}, "gap_eV": {"r²SCAN+rVV10": 0.55, "HSE06-D3(BJ)": 0.93}, "band_edges_from_the_vacuum_eV": {"r²SCAN+rVV10": {"highest_filled": -5.3, "lowest_empty": -4.75}, "HSE06-D3(BJ)": {"highest_filled": -5.47, "lowest_empty": -4.54}}, "dipole_e_Å": -0.31, "positions_Å": "Si22 3.70 5.88 23.35; Si23 7.83 5.65 23.35; Ge38 5.77 5.77 22.09; Si54 5.73 3.82 20.66; Si58 5.80 7.71 20.66"}, {"state": "Ge in the third atomic layer (under a dimer row)", "formula": "GeSi₂₂₃H₃₂", "forms_relaxed_by_dft": 2, "bonded_neighbours_Å": {"Ge39": "Si59 2.38, Si55 2.38, Si24 2.44, Si23 2.44"}, "loewdin_charges_e": {"Ge39": -0.05, "mean of all atoms": 0.04}, "gap_eV": {"r²SCAN+rVV10": 0.55, "HSE06-D3(BJ)": 0.93}, "band_edges_from_the_vacuum_eV": {"r²SCAN+rVV10": {"highest_filled": -5.3, "lowest_empty": -4.75}, "HSE06-D3(BJ)": {"highest_filled": -5.46, "lowest_empty": -4.53}}, "dipole_e_Å": -0.33, "positions_Å": "Si23 7.77 5.65 23.37; Si24 11.45 5.89 23.37; Ge39 9.61 5.77 21.76; Si55 9.57 3.81 20.41; Si59 9.65 7.72 20.41"}, {"state": "Ge in the fourth atomic layer (between the dimer rows)", "formula": "GeSi₂₂₃H₃₂", "forms_relaxed_by_dft": 2, "bonded_neighbours_Å": {"Ge58": "Si75 2.41, Si42 2.42, Si38 2.42, Si74 2.42"}, "loewdin_charges_e": {"Ge58": -0.07, "mean of all atoms": 0.04}, "gap_eV": {"r²SCAN+rVV10": 0.54, "HSE06-D3(BJ)": 0.93}, "band_edges_from_the_vacuum_eV": {"r²SCAN+rVV10": {"highest_filled": -5.29, "lowest_empty": -4.75}, "HSE06-D3(BJ)": {"highest_filled": -5.47, "lowest_empty": -4.54}}, "dipole_e_Å": -0.31, "positions_Å": "Si38 5.77 5.74 22.11; Si42 5.77 9.64 22.11; Ge58 5.80 7.69 20.68; Si74 3.90 7.69 19.18; Si75 7.68 7.69 19.18"}, {"state": "Ge in the fourth atomic layer (under a dimer row)", "formula": "GeSi₂₂₃H₃₂", "forms_relaxed_by_dft": 2, "bonded_neighbours_Å": {"Ge59": "Si76 2.36, Si75 2.38, Si43 2.38, Si39 2.38"}, "loewdin_charges_e": {"Ge59": -0.11, "mean of all atoms": 0.04}, "gap_eV": {"r²SCAN+rVV10": 0.54, "HSE06-D3(BJ)": 0.93}, "band_edges_from_the_vacuum_eV": {"r²SCAN+rVV10": {"highest_filled": -5.3, "lowest_empty": -4.75}, "HSE06-D3(BJ)": {"highest_filled": -5.47, "lowest_empty": -4.54}}, "dipole_e_Å": -0.31, "positions_Å": "Si39 9.61 5.74 21.80; Si43 9.61 9.64 21.80; Ge59 9.65 7.69 20.44; Si75 7.63 7.69 19.19; Si76 11.65 7.69 19.18"}, {"state": "Ge in the sixth atomic layer", "formula": "GeSi₂₂₃H₃₂", "forms_relaxed_by_dft": 2, "bonded_neighbours_Å": {"Ge87": "Si102 2.38, Si71 2.39, Si75 2.39, Si103 2.40"}, "loewdin_charges_e": {"Ge87": -0.08, "mean of all atoms": 0.04}, "gap_eV": {"r²SCAN+rVV10": 0.54, "HSE06-D3(BJ)": 0.93}, "band_edges_from_the_vacuum_eV": {"r²SCAN+rVV10": {"highest_filled": -5.3, "lowest_empty": -4.76}, "HSE06-D3(BJ)": {"highest_filled": -5.47, "lowest_empty": -4.54}}, "dipole_e_Å": -0.31, "positions_Å": "Si71 7.60 3.82 19.22; Si75 7.66 7.72 19.22; Ge87 7.65 5.77 17.84; Si102 5.74 5.77 16.42; Si103 9.63 5.77 16.50"}, {"state": "Ge in the ninth atomic layer", "formula": "GeSi₂₂₃H₃₂", "forms_relaxed_by_dft": 2, "bonded_neighbours_Å": {"Ge139": "Si122 2.38, Si151 2.39, Si155 2.39, Si123 2.39"}, "loewdin_charges_e": {"Ge139": -0.08, "mean of all atoms": 0.04}, "gap_eV": {"r²SCAN+rVV10": 0.54, "HSE06-D3(BJ)": 0.93}, "band_edges_from_the_vacuum_eV": {"r²SCAN+rVV10": {"highest_filled": -5.3, "lowest_empty": -4.76}, "HSE06-D3(BJ)": {"highest_filled": -5.47, "lowest_empty": -4.54}}, "dipole_e_Å": -0.31, "positions_Å": "Si122 5.73 7.69 15.12; Si123 9.63 7.69 15.17; Ge139 7.70 7.69 13.77; Si151 7.70 5.74 12.38; Si155 7.70 9.63 12.38"}]}, "run_times": ["r²SCAN+rVV10 relaxation in our DFT code, with the learned potential PET-MAD choosing the steps, 18 runs (256 atoms): 98 to 264 s each on 16 vCPUs (AMD EPYC).", "r²SCAN+rVV10 single point in our DFT code, with a search for lower electronic states, 18 runs (256 atoms): 341 to 1,015 s each on 16 vCPUs (AMD EPYC, Intel Xeon).", "rev-vdW-DF2 single point in our DFT code, with a search for lower electronic states, 8 runs (256 atoms): 114 to 131 s each on 16 vCPUs (AMD EPYC).", "RPBE single point in our DFT code, with a search for lower electronic states, 8 runs (256 atoms): 90 to 108 s each on 16 vCPUs (AMD EPYC).", "HSE06-D3(BJ) single point in our DFT code, with a search for lower electronic states, 6 runs (256 atoms): 31 to 39 s each on one H200.", "HSE06-D3(BJ) single point in our DFT code, with a search for lower electronic states, 2 runs (256 atoms): 33 to 34 s each on one H100."]}